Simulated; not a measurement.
{"formula": "Ag2Cd3P10", "space_group": "R3m", "property": "point defect", "of": {"defect": "Se on P's site", "site": ["P", "9b", 0.1773, 0.8227, 0.2408]}, "method": {"name": "r²SCAN supercell at one k-point, searched from several starting structures in PBEsol, corrected for its size, and set against HSE06's band edges", "program": "VASP 6.6.1, with our DFT code for the band edges and the permittivity, and pydefect 0.10.1 for the correction"}, "notes": ["The remaining notes are on the crystal's structure and ground state.", "The gap in r²SCAN is typically 20 to 30% too narrow, by our tests."], "caution": "Some of these results are doubtful; see the notes after them.", "structure": {"cell": {"a": 7.642, "c": 18.471}, "sites": [["Ag", "3a", 0, 0, 0], ["Ag", "3a", 0, 0, 0.4004], ["Cd", "9b", 0.1288, 0.8712, 0.8713], ["P", "3a", 0, 0, 0.5343], ["P", "9b", 0.1598, 0.8402, 0.7293], ["P", "9b", 0.1773, 0.8227, 0.2408], ["P", "9b", 0.1782, 0.8218, 0.3592]], "relaxed_in": "r²SCAN", "starting_structure": "a guess, made by putting other elements into another crystal's structure, and relaxing or resizing it with learned potentials"}, "values": {"host_band_gap_eV": 1.53, "stable_charges": [1, 0, -1], "transition_levels": [{"charges": "+1/0", "above_valence_band_eV": 1.23, "below_conduction_band_eV": 0.29}, {"charges": "0/-1", "above_valence_band_eV": 1.32, "below_conduction_band_eV": 0.21}], "formation_energy_with_fermi_level_at_valence_band_top_eV": {"+1": 0.61, "0": 1.84, "-1": 3.16}, "formation_energy_with_fermi_level_in_mid_gap_eV": 1.37, "growth_for_these_energies": {"favours_the_defect": "most", "chemical_potentials_from_elements_at_0_K_eV": {"Se": -1.0, "P": -0.08}, "in_equilibrium_with": ["elemental Ag", "solid Ag₃P₁₁ from the Materials Project", "solid CdSe from the Materials Project"]}, "unpaired_electrons": {"+1": 0, "0": 1, "-1": 0}, "capture_of_a_carrier": {"charge_before": 0, "captures": "hole", "zero_phonon_line_eV": 1.23, "relaxation_energy_eV": 0.28, "mean_phonon_energy_meV": 23, "huang_rhys_factor": 12.4, "classical_barrier_to_nonradiative_capture_eV": 0.8, "emission_peak_if_radiative_eV": 0.95, "emission_width_at_300_K_eV": 0.29}}, "ground_state": {"method": "r²SCAN", "program": "our DFT code", "energy_above_hull_meV_per_atom": 0, "magnetic_order": "none"}, "notes_on_the_results": {"notes": ["Charges from +1 to −1 were calculated, in a supercell of 60 atoms whose images lie 10.8 Å apart. There, at one mean-value k-point, away from Γ, VASP relaxed 14 defect structures with PBEsol, and then, with r²SCAN, the best at each charge that the defect held. A relaxation stops, often at its first step in the second functional, once it is predicted to gain under 4 meV more in the first or 8 meV in the second, and that gain is counted. One that runs out of steps may have up to 50 meV left. The size correction (after Kumagai and Oba) uses a static permittivity of 12.7 to 12.9 by axis. Of three sites it is on the one that is lowest at a charge of +1, by 0.72 and 0.82 eV in PBEsol. Its other charges were started only there, and on another site its levels may differ. Of the four sites that P has, only three were calculated.", "Aligned by the mean electrostatic potential, HSE06's valence-band top lies 0.24 eV below r²SCAN's, and its conduction-band bottom 0.08 eV above r²SCAN's, whose gap is 1.20 eV with the supercell's settings. Unless it is said below, a deep level stays put while those edges move, so its depth changes by that edge's shift.", "At a charge of +1, it has 2 P at 2.32 Å, where P had 2 P at 2.19 Å and 2 Cd at 2.63 Å (of which 2 Cd are now 2.83 Å away). At a charge of 0, with one unpaired electron and 63% of the atoms' spin on one P and one Se, it has 2 P at 2.28 to 2.62 Å and 2 Cd at 2.75 Å, where P had 2 P at 2.19 Å and 2 Cd at 2.63 Å, and lies 0.3 Å off the site. At a charge of −1, it has 1 P at 2.25 Å and 2 Cd at 2.72 Å, where P had 2 P at 2.19 Å and 2 Cd at 2.63 Å (of which 1 P is now 3.15 Å away), and lies 1.0 Å off the site.", "At a charge of 0 the defect can capture a hole from the valence-band top, which frees 1.23 eV. The atoms then move, by 2.7 amu^½ Å in mass-weighted distance, and give 0.28 eV to phonons, so the emission peaks at 0.95 eV. By the forces that set off that motion, the phonons' mean energy is 23 meV, and so the Huang–Rhys factor is 12. That makes the band 0.19 eV wide at half its height in the cold, and 0.29 eV at 300 K. The two states' parabolas cross 0.80 eV up, which is the classical barrier to capture without light. Any error in HSE06's gap passes into these energies. Stiff modes rule the phonons' mean energy, so the Huang–Rhys factor is a lower bound. In our tests in GaN, this method's emission peaks were 0.15 to 0.9 eV too low.", "The charge 0 is stable by only 0.04 eV, which is within this method's error, so it may not be stable at all. Only the nearest neighbours are listed, so longer bonds may be left out."], "on_the_method": {"known_error": "Twenty donors' levels were 0.15 eV from measured ones on average, but the seven deeper than 0.1 eV were 0.4 off and the worst 1.4; formation energies were 0.5 eV off for Schottky and Frenkel pairs, nearly all in halides, and a like calculation of neutral oxygen vacancies was 0.8 eV off."}}, "run_times": {"this_property": ["Our DFT code, r²SCAN single point (15 atoms, 3×3×3 k-mesh): 4 s on 4 vCPUs (AMD EPYC).", "Our DFT code, HSE06 single point with band energies (15 atoms, 4×4×4 k-mesh, bands at 1 k-point): 99 s on 16 vCPUs (Intel Xeon).", "Our DFT code, r²SCAN single point with band energies (15 atoms, 4×4×4 k-mesh, bands at 4 k-points): 8 s on 4 vCPUs (AMD EPYC).", "Our DFT code, r²SCAN DFPT Γ-point phonons, permittivity and Born charges with their ground state (15 atoms, 4×4×4 k-mesh, further k-points of its own for the field's response): 64 s on 16 vCPUs (Intel Xeon).", "pydefect, finite-size charge corrections, 15 runs: 2 to 3 s each on 4 vCPUs (Intel Xeon), summing to 31 s.", "Its runs, timed or not, include those on the perfect crystal, and any on an element, but not those behind its hull of competing phases."]}}